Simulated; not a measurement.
{"property": "capture of carriers at a defect's level", "host": "monoclinic HfO₂", "formula": "HfO2", "space_group": "P2_1/c", "defect": "Ba on a site of Hf next to S on a site of O", "symbol": "Ba_Hf–S_O", "level": "(+1/0)", "lies_on": "site 2 of O's 2 kinds (3 Hf at a mean 2.08 Å in the crystal)", "series": ["Capture at the levels of Ba_Hf–S_O in monoclinic HfO₂", "Capture at the (+1/0) level of Ba_Hf in monoclinic HfO₂, alone and with a neighbouring defect", "Capture at the (+1/0) level of S_O in monoclinic HfO₂, alone and with a neighbouring defect"], "method": "Every value is calculated by DFT, and not measured, in our plane-wave PAW DFT code. Each is under its method's name: the screened hybrid HSE06; DD-r²SCAN, which is r²SCAN with a share of 1/ε∞ = 0.22 of unscreened exact exchange; the middle-range hybrid HISS; or plain r²SCAN, whose gap is too narrow. The cell has 144 sites, on r²SCAN's lattice, with one mean-value k-point and smooth cutoffs centred on 510 eV (HSE06 and HISS) and 540 eV (DD-r²SCAN and r²SCAN). Each charge's start came from a search of many sites, shapes and spins in r²SCAN and HSE06, on an earlier build. HSE06 relaxed those starts. To find two states that a downhill path joins, one charge's structure is then given the other charge and relaxed. Each method relaxed both states at those spins, and followed each along the line through the minima, with closed shells kept unpolarised. Lower electronic states were searched for at both minima's structures, and not at the other points. The points take a looser SCF tolerance than the default, which moved a test's energy by under 0.2 meV. Where the carrier leaves its orbital on the defect, the difference of the two curves is extended as a straight line. Levels have Kumagai and Oba's correction (Phys. Rev. B 89, 195205), and count from that method's own band edges. The ions beyond the cell are added, as a second vibration that a point charge displaces, to the relaxation energies, Huang–Rhys factors, light, barriers and cross-sections. Cross-sections follow Alkauskas, Yan and Van de Walle (Phys. Rev. B 90, 075202), on each method's anharmonic curves. All take HSE06's electron–phonon coupling with the bands within 26 meV of the edge, uncorrected for the cell's charge, and a point charge's Sommerfeld factor at HSE06's harmonic mean mass. That analysis is by our own code. There is no spin–orbit coupling, dispersion term, vibrational entropy or narrowing of the gap by vibrations.", "lab_check": {"result": "This kind missed most of the marks that were set before it was compared with measurements. Only its levels passed. The figures are HSE06's, mostly for Si, Ge and GaN, and no gate oxide or silicon nitride was checked.", "levels": "Passed in HSE06 and DD-r²SCAN, and missed in the other two. 55 of 57 were found, and missed by 0.13 eV on average (10% of the gap), and by up to 0.67. DD-r²SCAN's missed by 0.13, HISS's by 0.18 and r²SCAN's by 0.28. Differences within a host missed by 0.14 eV, which is 90% of their mean size, though those over 0.2 eV had the right sign in 93% of pairs. The only three in oxides (Ga₂O₃ and ZnO) were all about 0.4 eV too shallow (34 to 71% of their depth). HSE06's gaps of GaN and AlN are 8% too narrow, and the other hybrids' 5 to 16% too wide. Oxides' gaps may be further off.", "relaxation_energies": "Missed. 20 were too large by 0.17 eV on average (53% of the measured mean), as an offset and not a factor, and the other hybrids' were larger still. In GaN about 0.07 eV of that comes from how the measured ones are defined. Changes within a host were good to 28%, and those over 0.1 eV had the right sign in 96% of pairs. Ten phonon energies were 37% too low, largely as they leave out the ions beyond the cell.", "light": "Missed. All 16 energies were too low, by 0.45 eV on average (17%; DD-r²SCAN's missed by 12% and HISS's by 11%) and by up to 1.3 in ZnO, though changes over 0.2 eV within a host all had the right sign. Ten widths in GaN were within 11% on average, but their order was unreliable.", "cross_sections": "Missed badly. 30 of 44 got a value. The 16 that release under three times their relaxation energy were off by a median factor of 10, and by up to 10⁵. The other 14 were off by a median factor of about 6,000, and by up to 10¹⁰ or more, nearly all too low, as were all 7 at attractive centres.", "barriers": "Missed. The cross-sections' own had a value for only 11, which missed by 0.02 eV on average, or as much as their size. Of the 16 classical barriers on the curves, 8 were under 0.1 eV, and the rest were 0.12 to 2.3 eV. So a high barrier or a small cross-section here doesn't show that the real capture is slow."}, "known_error": "A random sample, of 69 levels of 25 defects, was repeated in HSE06 in a cell about twice as large, at one k-point. In gaps over 2 eV the levels moved by 0.3% of the gap on average, the relaxation energies by 1.5% of their mean and the barriers by 5% of theirs. In narrower gaps those were 1.3%, 7% and 27%, the last mostly in a few cases. Cross-sections typically moved under twofold, but at worst by over 10⁵ (in Ge). By the later, fuller set of those repeats, about one in nine distances between the minima, and one in seven Huang–Rhys factors, moved by 10% or more. Searching 26 crossings in all coordinates changed their barriers by about 20% of their mean, and lowered 5 by over 0.1 eV. In a small cell, VASP's HSE06 repeated 172 sums of the two relaxation energies to 0.3% of their mean in the wider gaps, and to 0.5% in the narrower. In one more it ended in another electronic state, and was 55% higher. A barrier that rests on an extended curve is rough. Searching 61 defects again, with three times the random moves, found a lower state at 7 of their 183 stable charges (4%).", "definitions": "Q is the mass-weighted distance along the straight line from the higher charge's minimum (x = 0) to the lower's (x = 1). A charge's relaxation energy is its energy at the other's structure above its own minimum. Its phonon energy is from the cell's curvature along Q about that minimum, and its Huang–Rhys factor counts the phonons in its relaxation. A barrier on the curves is the least classical energy at which the two states meet, with the carrier at its band's edge. Tunnelling or a crossing off the line can make a real activation energy far lower, and a repulsive centre's field adds to it. Marcus's is (released − λ)²/4λ, for the mean relaxation energy λ, where the two are within twofold. A capture is inverted if it releases more than the final charge's relaxation energy. Light's energies are vertical ones, between the level and that band's edge. They're given where they lie in the gap and both charges keep the carrier on the defect, and don't show that it glows. A width is at half height, for a Gaussian. It takes one vibration along the line for all those in the cell, and so is narrower than they would give wherever soft and stiff ones both take part. A cross-section is for direct capture by many phonons alone, into one final structure, and is the coefficient over √(3kT/m), with the density-of-states mass. It leaves out capture through excited or hydrogen-like states, other vibrations, Auger capture and light, so a real one can be far larger. The carrier is taken to be in its band, though many oxides trap holes by themselves. A host's atom between the sites, with an empty site beside it, has sometimes just swung aside by about 1 Å, with its bonds whole. A small v is a vacancy.", "notes_with_values_in_HSE06_unless_they_name_another_method": ["In this host HSE06 traps a hole with no defect, about 0.11 eV from its band's edge. So a defect binds one only by as much as its level is deeper than that.", "Some of these results are doubtful; see the notes after them."], "band_gap_eV": {"HSE06": 5.72, "DD-r²SCAN": 6.58, "HISS": 6.58, "r²SCAN": 4.59}, "level_above_valence_band_eV": {"HSE06": 1.47, "DD-r²SCAN": 1.88, "HISS": 1.95, "r²SCAN": 0.76}, "distance_between_the_minima_u½Å": {"HSE06": 7.59, "DD-r²SCAN": 7.54, "HISS": 7.58, "r²SCAN": 7.65}, "longest_move_of_an_atom_Å": {"HSE06": 0.71, "DD-r²SCAN": 0.69, "HISS": 0.69, "r²SCAN": 0.71}, "part_of_each_relaxation_energy_from_ions_beyond_the_cell_eV": 0.28, "states": [{"charge": 1, "net_spin_μB": 1, "structure_in_HSE06": "One Ba lies 0.35 Å from a 7-fold site of Hf, with 7 O at 2.32 to 3.36 Å and 1 S at 2.82 Å. One S lies between the sites, with 2 O at 1.65 to 2.03 Å, 3 Hf at 2.48 to 3.23 Å and 1 Ba at 2.82 Å. A 3-fold site of O is empty, 2.13 Å from the Ba and 1.66 Å from the S. Those two atoms are 2.82 Å apart.", "relaxation_energy_eV": {"HSE06": 1.17, "DD-r²SCAN": 1.21, "HISS": 1.34, "r²SCAN": 0.86}, "phonon_energy_meV": {"HSE06": 48, "DD-r²SCAN": 49, "HISS": 53, "r²SCAN": 44}, "Huang_Rhys_factor": {"HSE06": 22.0, "DD-r²SCAN": 22.0, "HISS": 23.0, "r²SCAN": 16.0}}, {"charge": 0, "net_spin_μB": 0, "structure_in_HSE06": "One Ba lies on a 7-fold site of Hf, with 6 O at 2.31 to 2.61 Å and 1 S at 2.72 Å. One S lies between the sites, with 1 O at 1.66 Å, 4 Hf at 2.42 to 3.10 Å and 1 Ba at 2.72 Å. A 3-fold site of O is empty, 2.06 Å from the Ba and 1.28 Å from the S. Those two atoms are 2.72 Å apart.", "relaxation_energy_eV": {"HSE06": 1.51, "DD-r²SCAN": 1.62, "HISS": 1.65, "r²SCAN": 1.41}, "phonon_energy_meV": {"HSE06": 25, "DD-r²SCAN": 26, "HISS": 27, "r²SCAN": 25}, "Huang_Rhys_factor": {"HSE06": 52.0, "DD-r²SCAN": 55.0, "HISS": 55.0, "r²SCAN": 49.0}}], "electron_capture": {"reaction": "Ba_Hf–S_O(+1) + e⁻ → Ba_Hf–S_O(0)", "centre": "attractive", "energy_released_eV": {"HSE06": 4.25, "DD-r²SCAN": 4.7, "HISS": 4.63, "r²SCAN": 3.82}, "barrier_on_the_curves_eV": {"HSE06": "over 2.5", "DD-r²SCAN": "over 2.5", "HISS": "over 2.5", "r²SCAN": "over 2.5"}, "Marcus's_barrier_eV": {"HSE06": 1.58, "DD-r²SCAN": 1.89, "HISS": 1.65, "r²SCAN": 1.6}, "emitted_light_eV": {"HSE06": 2.74, "DD-r²SCAN": 3.07, "HISS": 2.98, "r²SCAN": 2.41}, "its_width_at_0_K_eV": {"HSE06": 0.39, "DD-r²SCAN": 0.39, "HISS": 0.39, "r²SCAN": 0.38}, "absorbed_light_that_frees_the_carrier_eV": {"HSE06": 5.41, "DD-r²SCAN": 5.91, "HISS": 5.97}, "doubts_on_the_cross_section": "An attractive centre often captures much faster through its hydrogen-like states.", "direct_multiphonon_cross_section_at_300_K_cm²": {"HSE06": "under 1e-24", "DD-r²SCAN": "under 1e-24", "HISS": "under 1e-24", "r²SCAN": "under 1e-24"}, "in_HSE06": {"coupling_eV_per_u½Å": 0.04, "coupling_taken_at": "Ba_Hf–S_O(0)", "Sommerfeld_factor_at_300_K": 10.0}}, "hole_capture": {"reaction": "Ba_Hf–S_O(0) + h⁺ → Ba_Hf–S_O(+1)", "centre": "neutral", "energy_released_eV": {"HSE06": 1.47, "DD-r²SCAN": 1.88, "HISS": 1.95, "r²SCAN": 0.76}, "barrier_rests_on_an_extended_curve_in": "r²SCAN", "barrier_on_the_curves_eV": {"HSE06": 0.06, "r²SCAN": 0.01}, "Marcus's_barrier_eV": {"HSE06": 0.0, "DD-r²SCAN": 0.04, "HISS": 0.03, "r²SCAN": 0.03}, "emitted_light_eV": {"HSE06": 0.31, "DD-r²SCAN": 0.67, "HISS": 0.61}, "its_width_at_0_K_eV": {"DD-r²SCAN": 0.4, "HISS": 0.4}, "absorbed_light_that_frees_the_carrier_eV": {"HSE06": 2.98, "DD-r²SCAN": 3.51, "HISS": 3.59, "r²SCAN": 2.17}, "doubts_on_the_cross_section": "With the coupling at Ba_Hf–S_O(0) instead, HSE06 gives 1.1e-21 cm². A value over 1.4e-14 cm² passes what s-wave scattering allows at 300 K, so it only shows that the capture is very fast.", "direct_multiphonon_cross_section_at_300_K_cm²": {"HSE06": 6.2e-14, "DD-r²SCAN": 1.3e-15, "HISS": 2.8e-15, "r²SCAN": 2.4e-13}, "its_range_among_the_hybrids_in_decades": 1.7, "in_HSE06": {"coupling_eV_per_u½Å": 0.03, "coupling_taken_at": "Ba_Hf–S_O(+1)", "Sommerfeld_factor_at_300_K": 1.0, "coefficient_at_300_K_cm³_per_s": 4.1e-07, "cross_section_cm²": {"150 K": 7.6e-14, "450 K": 5.9e-14}, "its_activation_energy_near_300_K_eV": 0.0}}, "agreement_between_methods": {"the_level_lies": {"in the gap's lower half": "HSE06, DD-r²SCAN, HISS and r²SCAN"}, "the_lower_barrier_on_the_curves_is": {"the hole's": "HSE06, DD-r²SCAN, HISS and r²SCAN"}, "the_electron's_capture_is": {"inverted": "HSE06, DD-r²SCAN, HISS and r²SCAN"}, "the_hole's_capture_is": {"inverted": "HSE06, DD-r²SCAN and HISS", "not inverted": "r²SCAN"}, "range_of_λ_among_the_hybrids_as_percent_of_its_mean": 11}, "atoms_in_HSE06": {"orbital_that_takes_the_carrier": "By Löwdin's projections at x = 0.5 and one k-point, which can make like atoms differ, it has 39% on S1 (mostly p), 28% on O1 (mostly p) and 8% on O2 (mostly p), and 2% on the half of the atoms that is furthest from the defect.", "bonds_and_near_distances_that_change_most_Å_from_+1_to_0": ["O1–S1 1.648 → 2.861", "Hf1–S1 3.651 → 2.924", "Hf5–S1 3.401 → 3.850", "O2–S1 2.031 → 1.660", "Hf6–S1 3.586 → 3.229", "Hf4–S1 3.380 → 3.097"], "columns": "atom | place at x = 0, in Å from the defect's middle | move to x = 1, in Å | moments at x = 0 and 1, in μB | Bader charges likewise", "nearest_atoms": ["Ba1 | -0.69 -1.41 -0.16 | -0.01 0.11 0.06 | 0.04 0.00 | 1.53 1.52", "S1 | 0.33 1.03 0.84 | -0.18 0.23 -0.64 | 0.44 0.00 | 0.36 -0.08", "O1 | 0.27 -0.21 1.92 | -0.32 -0.42 0.41 | 0.12 0.00 | -1.28 -1.34", "O2 | 0.90 2.90 0.29 | -0.15 -0.09 -0.07 | 0.18 0.00 | -1.23 -1.29", "Hf1 | -0.46 1.11 -2.72 | 0.03 0.01 0.06 | 0.01 0.00 | 2.73 2.72", "O3 | 1.48 -2.11 0.30 | -0.06 -0.02 0.05 | 0.00 0.00 | -1.35 -1.35", "O4 | -1.71 -2.86 -1.65 | 0.04 0.04 0.05 | 0.00 0.00 | -1.38 -1.38", "Hf2 | 2.42 1.48 -0.42 | 0.06 -0.07 -0.04 | 0.02 0.00 | 2.67 2.65", "O5 | 1.34 2.00 -2.15 | 0.07 0.04 -0.07 | 0.01 0.00 | -1.38 -1.38", "O6 | -2.08 -2.85 1.28 | 0.01 0.00 0.00 | 0.00 0.00 | -1.39 -1.38", "O7 | 0.39 2.24 3.01 | 0.09 -0.10 -0.09 | 0.08 0.00 | -1.32 -1.36", "O8 | -1.95 0.04 -1.77 | -0.05 0.02 -0.02 | 0.00 0.00 | -1.40 -1.40", "Hf3 | -1.39 1.11 2.71 | 0.16 -0.13 -0.07 | 0.01 0.00 | 2.73 2.74", "O9 | 0.75 -0.49 -3.17 | 0.01 0.00 0.01 | 0.00 0.00 | -1.38 -1.38", "Hf4 | -0.87 4.09 0.03 | -0.09 0.07 -0.03 | 0.01 0.00 | 2.77 2.75", "Hf5 | 1.89 -1.65 2.23 | -0.21 0.07 0.05 | 0.01 0.00 | 2.74 2.73", "Hf6 | -3.02 1.43 -0.39 | 0.00 0.00 -0.02 | 0.00 0.00 | 2.78 2.77", "O10 | -0.50 0.33 4.48 | -0.07 0.15 0.17 | 0.00 0.00 | -1.36 -1.35"]}, "curves_in_HSE06": {"columns": "x | Q in u½Å | the cell's energy in eV above its own minimum, of Ba_Hf–S_O(+1) | of Ba_Hf–S_O(0). Brackets mark a point that the curve leaves out, as one charge's electrons are changing their state there or before it, and a dash one that wasn't obtained.", "points": ["-0.30 | -2.25 | 2.660 | 4.719", "-0.25 | -1.88 | 1.603 | 3.502", "-0.16 | -1.21 | 0.512 | 2.140", "0.00 | 0.00 | 0.000 | 1.222", "0.17 | 1.26 | 0.206 | 1.089", "0.33 | 2.53 | 0.470 | 1.027", "0.50 | 3.79 | 0.564 | 0.784", "0.67 | 5.06 | 0.581 | 0.423", "0.83 | 6.32 | 0.668 | 0.118", "1.00 | 7.59 | 0.882 | 0.000", "1.19 | 9.00 | 1.283 | 0.160", "1.36 | 10.30 | 1.819 | 0.607", "1.54 | 11.67 | (2.615) | 1.408", "1.72 | 13.09 | – | 2.615"]}, "host_crystal": {"primitive_cell_Å": ["5.1136 0.0000 -0.0068", "0.0000 5.1816 0.0000", "-0.8647 0.0000 5.2237"], "supercell_matrix": [[-1, 2, -1], [1, 2, 1], [2, -1, -1]], "nearest_image_Å": 12.4, "means_over_directions_in_r²SCAN": {"optical_permittivity": 4.55, "static_permittivity": 17.6, "mean_longitudinal_optical_phonon_meV": 83}, "masses_of_one_band_and_valley_in_HSE06": {"electron": {"density_of_states": 1.6, "harmonic_mean": 1.3}, "hole": {"density_of_states": 3.1, "harmonic_mean": 2.7}}}, "notes_on_the_results": {"notes_with_values_in_HSE06_unless_they_name_another_method": ["In Ba_Hf–S_O(+1), S has left its site.", "Ba_Hf–S_O(+1) is never the lowest charge (a negative U), by at least 0.85 eV: +2 and 0 are equal at 2.33 eV from the valence band's edge.", "In Ba_Hf–S_O(0), S has left its site.", "When the lowest Ba_Hf–S_O(+1) was given an electron, it relaxed to a state 0.32 eV above the lowest Ba_Hf–S_O(0).", "In HSE06, DD-r²SCAN, HISS and r²SCAN an atom moves by over 0.6 Å, so one straight vibration describes the change only roughly.", "In r²SCAN the curves leave out one or more points at or between the minima, from where the energy or slope breaks from their trend, so barriers beyond that are less sure."]}, "run_times": ["HSE06 relaxation and search for lower electronic states in our DFT code, 4 runs (144 atoms): 30 to 56 s each on one H100.", "HSE06 in our DFT code: both charges' relaxations, the points of both curves, and the searches for lower electronic states (144 atoms): 259 s on one H100.", "HSE06 relaxation of the perfect supercell, and band edges in the primitive cell, in our DFT code (144 atoms): 19 s on one H200.", "HSE06 electron–phonon couplings with the band edges in our DFT code (144 atoms): 162 s on one H100.", "DD-r²SCAN in our DFT code: both charges' relaxations, the points of both curves, and the searches for lower electronic states (144 atoms): 326 s on one H100.", "DD-r²SCAN relaxation of the perfect supercell, and band edges in the primitive cell, in our DFT code (144 atoms): 17 s on one H200.", "HISS in our DFT code: both charges' relaxations, the points of both curves, and the searches for lower electronic states (144 atoms): 313 s on one H100.", "HISS relaxation of the perfect supercell, and band edges in the primitive cell, in our DFT code (144 atoms): 49 s on one H200.", "r²SCAN in our DFT code: both charges' relaxations, the points of both curves, and the searches for lower electronic states (144 atoms): 1,284 s on 32 vCPUs (Intel Xeon 6975P-C).", "r²SCAN relaxation of the perfect supercell, and band edges in the primitive cell, in our DFT code (144 atoms): 20 s on 32 vCPUs (AMD EPYC)."]}